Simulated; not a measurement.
{"formula": "MnAu6In", "space_group": "P4/mmm", "property": "Mössbauer parameters", "of": {"nucleus": "197Au"}, "method": {"name": "r²SCAN", "program": "dft", "known_error": "Those of linear gold(I) were 11 to 38% too small, and those of square-planar gold(III) up to 1.9 mm/s off, most of all where the measured one is near zero. These runs use the DFT code's usual PAW data, as the ground state did."}, "notes": ["The hyperfine field rests on the calculated magnetic order, leaves out its orbital and dipolar parts, which can be as large, and isn't given as a value. It has hardly been tested at this nucleus, and may be several times off.", "Spin–orbit coupling is left out, which can move the gradients at and beside Au and In. In our tests it moved some heavy elements' by next to nothing, and Bi's in Bi₂Se₃ by over half.", "The gradients are those of the magnetic state, whose order, uneven filling of the orbitals or slight distortion can give a site a gradient or an asymmetry that the structure's symmetry forbids.", "The remaining notes are on the crystal's structure and ground state.", "r²SCAN can give a metal moments that are too large, or that the real one lacks, and can choose the wrong order."], "caution": "Some of these results are doubtful; see the notes after them.", "structure": {"cell": {"a": 4.153, "c": 8.237}, "sites": [["Mn", "1a", 0, 0, 0], ["Au", "1c", 0.5, 0.5, 0], ["Au", "1d", 0.5, 0.5, 0.5], ["Au", "4i", 0, 0.5, 0.2408], ["In", "1b", 0, 0, 0.5]], "relaxed_in": "r²SCAN", "starting_structure": "a calculated one from the Alexandria database"}, "values": {"sites": {"Au1": {"isomer_shift_mm_per_s": null, "quadrupole_splitting_mm_per_s": -0.42, "Vzz_1e21_V_per_m2": -3.93, "asymmetry": 0.28, "Vzz_axis": "along c", "contact_hyperfine_field_T": null}, "Au2": {"isomer_shift_mm_per_s": null, "quadrupole_splitting_mm_per_s": -0.85, "Vzz_1e21_V_per_m2": -8.05, "asymmetry": 0.02, "Vzz_axis": "along c", "contact_hyperfine_field_T": null}, "Au3": {"isomer_shift_mm_per_s": null, "quadrupole_splitting_mm_per_s": -0.78, "Vzz_1e21_V_per_m2": -7.37, "asymmetry": 0.03, "Vzz_axis": "at right angles to c", "contact_hyperfine_field_T": null}}}, "ground_state": {"method": "r²SCAN", "program": "dft", "energy_above_hull_meV_per_atom": 39, "magnetic_order": "antiferromagnetic"}, "notes_on_the_results": {"notes": ["The parameters are for atoms at rest. Velocities are for the γ ray of 77.3 keV. The splitting has the sign of eQVzz, for the ground level's tabulated quadrupole moment Q of +547 mb (Stone, IAEA, INDC(NDS)-0833, 2021). A site's number counts its element's sites in the structure's order.", "At Au1 the isomer shift comes out as +0.54 mm/s.", "At Au1, a coarser mesh of k-points changes the quadrupole splitting by 0.02 mm/s.", "At Au1 the calculation gives a contact hyperfine field of zero.", "At Au2 the isomer shift comes out as +0.49 mm/s.", "At Au2 the calculation gives a contact hyperfine field of zero.", "At Au3 the isomer shift comes out as +0.59 to +0.63 mm/s.", "At Au3 the calculation gives a contact hyperfine field of size 0.0 to 68.0 T.", "By Löwdin's projections in the DFT code, Au1's d orbitals hold 9.74 electrons, and dxy + dx²−y² − (dxz + dyz)/2 − dz² is 0.00, with z along the axis of Vzz; Au2's d orbitals hold 9.73 electrons, and dxy + dx²−y² − (dxz + dyz)/2 − dz² is −0.05, with z along the axis of Vzz; Au3's d orbitals hold 9.74 electrons, and dxy + dx²−y² − (dxz + dyz)/2 − dz² is −0.02, with z along the axis of Vzz. These counts move charge from anions to cations, so they compare only between sites with like neighbours, and to about 0.03 electron. A positive imbalance makes Vzz more positive, but uneven p orbitals, which aren't counted, often outweigh it.", "The isomer shift is against a source in Pt, from the density at the nucleus by a straight line that is fitted to the measured shifts of 12 sites. It misses those by nearly a fifth of their range, so the shift isn't given as a value."]}, "run_times": {"this_property": ["r²SCAN single point with electric field gradients (16 atoms, 640 k-points, spin-polarised): 68 s on 16 vCPUs (Intel Xeon).", "r²SCAN single point with electric field gradients on a coarser k-mesh as a check (16 atoms, 288 k-points, spin-polarised): 69 s on 16 vCPUs (Intel Xeon).", "r²SCAN single point (16 atoms, 288 k-points, spin-polarised): 32 s on 16 vCPUs (AMD EPYC).", "Together these used 45 vCPU-minutes."]}}